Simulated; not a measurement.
{"series": "Ions by the loss of PH3 from Mo(CO)ₙ(PH3), in the gas", "what_changes": "the number of CO ligands, n", "about": "These values are gathered from the members' own records, and the series may have further members that aren't given here. A pair of members is compared in the methods that have both. The methods disagree on it if two put it in opposite orders, each by more than any stated margin, and it's otherwise too close to tell if one is within that margin. Signs are counted likewise. A percentage is null where the mean size is within the margin. Agreement between methods doesn't show that they're right.", "quantities": [{"quantity": "the threshold at 0 K of dissociative ionisation, in eV", "methods_and_checks": ["A threshold is the least energy that an electron has to bring for the parts at rest, with no barrier or resonance calculated, and a negative one means that the step gives out energy. Single points in PySCF, in a triple-zeta basis with diffuse functions (quadruple zeta for CCSD(T)), on ωB97X-D3(BJ) structures, with a shared spin–orbit shift and, unless the value is vertical, zero-point energy. A member may never have been made. Each ion has the lowest form that any start reached. Other isomers weren't searched for, and may lie lower. The check that follows covers only the members that are marked as within it. On 16 measured thresholds of dissociative ionisation (of halomethanes, three hydrides and three carbonyls), ωB97M-V is off by a mean of 0.25 eV (2.1%), which passes the limit of 3% that was set beforehand, as do its trends."], "members": [{"member": "e⁻ + Mo(PH3) → Mo⁺ + PH3 + 2 e⁻", "note": "One start of Mo(PH3) rearranged or fell apart, and ended 0.1 eV lower in the search's def2-SVP. The values are for the intact form.", "ωB97M-V": 7.04, "PBE0-D3(BJ)": 7.42, "r²SCAN-D4": 7.67, "B2GP-PLYP-D3(BJ)": 7.22, "CCSD(T)": 7.23}, {"member": "e⁻ + Mo(CO)(PH3) → Mo(CO)⁺ + PH3 + 2 e⁻", "note": "CCSD(T) is unsure, since its triples move it by 0.76 eV for this value. The quintet of Mo(CO)(PH3) lies too close to its triplet to be sure of its spin.", "ωB97M-V": 7.15, "PBE0-D3(BJ)": 7.61, "r²SCAN-D4": 7.79, "B2GP-PLYP-D3(BJ)": 7.73, "CCSD(T)": 7.46}, {"member": "e⁻ + Mo(CO)2(PH3) → Mo(CO)2⁺ + PH3 + 2 e⁻", "note": "ωB97M-V is 0.41 eV from CCSD(T) for this value, so the main value is unsure. CCSD(T) is unsure, since its triples move it by 1.06 eV for this value.", "ωB97M-V": 8.38, "PBE0-D3(BJ)": 9.03, "r²SCAN-D4": 9.25, "B2GP-PLYP-D3(BJ)": 9.31, "CCSD(T)": 8.79}, {"member": "e⁻ + Mo(CO)3(PH3) → Mo(CO)3⁺ + PH3 + 2 e⁻", "note": "ωB97M-V is 0.44 eV from CCSD(T) for this value, so the main value is unsure.", "ωB97M-V": 8.93, "PBE0-D3(BJ)": 9.41, "r²SCAN-D4": 9.49, "B2GP-PLYP-D3(BJ)": 9.69, "CCSD(T)": 9.37}, {"member": "e⁻ + Mo(CO)5(PH3) → Mo(CO)5⁺ + PH3 + 2 e⁻", "note": "ωB97M-V lies 0.56 eV outside the other functionals' range for this value, so the main value is unsure. In smaller compounds of transition metals where it did so, CCSD(T) usually lay towards the others.", "ωB97M-V": 9.22, "PBE0-D3(BJ)": 9.78, "r²SCAN-D4": 9.88, "B2GP-PLYP-D3(BJ)": 10.04}], "agreement": {"margin": 0.05, "all methods": {"on_each_member's_sign": {"agree": 5, "disagree": 0}, "on_each_pair's_order": {"agree": 10, "disagree": 0}}, "PBE0-D3(BJ) against ωB97M-V": {"on_each_member's_sign": {"agree": 5, "disagree": 0}, "on_each_pair's_order": {"agree": 10, "disagree": 0}, "mean_difference": 0.506, "mean_absolute_difference_as_percent_of_the_mean_size": 6.2, "mean_absolute_difference_in_changes_between_members_as_percent_of_their_mean_size": 10.4}, "r²SCAN-D4 against ωB97M-V": {"on_each_member's_sign": {"agree": 5, "disagree": 0}, "on_each_pair's_order": {"agree": 10, "disagree": 0}, "mean_difference": 0.672, "mean_absolute_difference_as_percent_of_the_mean_size": 8.3, "mean_absolute_difference_in_changes_between_members_as_percent_of_their_mean_size": 10.6}, "B2GP-PLYP-D3(BJ) against ωB97M-V": {"on_each_member's_sign": {"agree": 5, "disagree": 0}, "on_each_pair's_order": {"agree": 10, "disagree": 0}, "mean_difference": 0.654, "mean_absolute_difference_as_percent_of_the_mean_size": 8.0, "mean_absolute_difference_in_changes_between_members_as_percent_of_their_mean_size": 28.3}, "CCSD(T) against ωB97M-V": {"on_each_member's_sign": {"agree": 4, "disagree": 0}, "on_each_pair's_order": {"agree": 6, "disagree": 0}, "mean_difference": 0.337, "mean_absolute_difference_as_percent_of_the_mean_size": 4.3, "mean_absolute_difference_in_changes_between_members_as_percent_of_their_mean_size": 12.3}}}, {"quantity": "the threshold at 0 K of dissociative attachment, with the electron on what remains, in eV", "methods_and_checks": ["A threshold is the least energy that an electron has to bring for the parts at rest, with no barrier or resonance calculated, and a negative one means that the step gives out energy. Single points in PySCF, in a triple-zeta basis with diffuse functions (quadruple zeta for CCSD(T)), on ωB97X-D3(BJ) structures, with a shared spin–orbit shift and, unless the value is vertical, zero-point energy. A member may never have been made. Each ion has the lowest form that any start reached. Other isomers weren't searched for, and may lie lower. Thresholds of attachment aren't checked against measurements."], "members": [{"member": "e⁻ + Mo(PH3) → Mo⁻ + PH3", "note": "One start of Mo(PH3) rearranged or fell apart, and ended 0.1 eV lower in the search's def2-SVP. The values are for the intact form.", "ωB97M-V": -0.5, "PBE0-D3(BJ)": -0.12, "r²SCAN-D4": -0.13, "B2GP-PLYP-D3(BJ)": -0.32, "CCSD(T)": -0.56}, {"member": "e⁻ + Mo(CO)(PH3) → Mo(CO)⁻ + PH3", "note": "The methods disagree on the spin of Mo(CO)⁻: the doublet is lower in B2GP-PLYP-D3(BJ), by up to 0.11 eV. The relaxed Mo(CO)⁻ is taken as the quartet in every method. The quintet of Mo(CO)(PH3) lies too close to its triplet to be sure of its spin. Its own record has more doubts.", "ωB97M-V": 0.15, "PBE0-D3(BJ)": 0.41, "r²SCAN-D4": 0.39, "B2GP-PLYP-D3(BJ)": 0.74, "CCSD(T)": 0.14}, {"member": "e⁻ + Mo(CO)2(PH3) → Mo(CO)2⁻ + PH3", "ωB97M-V": 0.67, "PBE0-D3(BJ)": 0.68, "r²SCAN-D4": 0.54, "B2GP-PLYP-D3(BJ)": 0.84, "CCSD(T)": 0.52}, {"member": "e⁻ + Mo(CO)3(PH3) → Mo(CO)3⁻ + PH3", "ωB97M-V": 0.14, "PBE0-D3(BJ)": 0.06, "r²SCAN-D4": -0.07, "B2GP-PLYP-D3(BJ)": 0.1, "CCSD(T)": -0.08}, {"member": "e⁻ + Mo(CO)5(PH3) → Mo(CO)5⁻ + PH3", "ωB97M-V": -0.4, "PBE0-D3(BJ)": -0.52, "r²SCAN-D4": -0.75, "B2GP-PLYP-D3(BJ)": -0.33}], "agreement": {"margin": 0.05, "all methods": {"on_each_member's_sign": {"agree": 4, "disagree": 1}, "on_each_pair's_order": {"agree": 8, "disagree": 1, "too_close_to_tell": 1}}, "PBE0-D3(BJ) against ωB97M-V": {"on_each_member's_sign": {"agree": 5, "disagree": 0}, "on_each_pair's_order": {"agree": 8, "disagree": 1, "too_close_to_tell": 1}, "mean_difference": 0.09, "mean_absolute_difference_as_percent_of_the_mean_size": 45.7, "mean_absolute_difference_in_changes_between_members_as_percent_of_their_mean_size": 46.4}, "r²SCAN-D4 against ωB97M-V": {"on_each_member's_sign": {"agree": 4, "disagree": 1}, "on_each_pair's_order": {"agree": 8, "disagree": 1, "too_close_to_tell": 1}, "mean_difference": -0.016, "mean_absolute_difference_as_percent_of_the_mean_size": 69.9, "mean_absolute_difference_in_changes_between_members_as_percent_of_their_mean_size": 65.4}, "B2GP-PLYP-D3(BJ) against ωB97M-V": {"on_each_member's_sign": {"agree": 5, "disagree": 0}, "on_each_pair's_order": {"agree": 8, "disagree": 0, "too_close_to_tell": 2}, "mean_difference": 0.194, "mean_absolute_difference_as_percent_of_the_mean_size": 56.5, "mean_absolute_difference_in_changes_between_members_as_percent_of_their_mean_size": 47.4}, "CCSD(T) against ωB97M-V": {"on_each_member's_sign": {"agree": 3, "disagree": 1}, "on_each_pair's_order": {"agree": 5, "disagree": 0, "too_close_to_tell": 1}, "mean_difference": -0.11, "mean_absolute_difference_as_percent_of_the_mean_size": 30.1, "mean_absolute_difference_in_changes_between_members_as_percent_of_their_mean_size": 20.5}}}]}